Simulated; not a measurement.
{"formula": "KTl2I3", "space_group": "Immm", "property": "orbital make-up of the electronic states", "method": {"name": "r²SCAN+rVV10, with Löwdin's projections of the states", "program": "our DFT code", "known_error": "In our tests on 61 crystals, our DFT code and VASP agreed within 0.05 eV on a centre and 1 point on a share nine times in ten, but another choice of orbitals often changes a share by 10 to 60% of itself, and typically moves a centre by 0.1 eV, or by 0.3 for an early metal's d and 0.7 for a metal's p."}, "notes": ["Our DFT code projects the states on free atoms' orbitals, made orthogonal by Löwdin's method, and our own script averages over energy, so counts and shares are approximate.", "A shell's centre is the mean energy of the middle 80% of its filled states, over all its element's atoms, and its marks are the means around their 10% and 90% points. Its count includes its share of the bonds, so a formally empty shell has one too.", "Energies are from the valence-band top, and states are counted down to −17 eV. A shell may have gaps between its marks, so its centre is a mean and needn't be a level. Weight in a distant band can pull a mark far out, and the centre too.", "The shares of the highest filled and the lowest empty state are means over any states that are degenerate with them. Those within 0.3 eV can differ, since a flatter band nearby can outweigh that state.", "The rest of the states lies in shells that aren't named, such as most elements' outer s, or in no orbital, as between the atoms. Most metals' empty p shells aren't projected on, so their neighbours' counts and shares take in part of that weight.", "These states are calculated without spin–orbit coupling, which would split I 5p and Tl 6p.", "The remaining notes are on the crystal's structure and ground state.", "Without spin–orbit coupling, the gap in r²SCAN+rVV10 of a halide of Tl or Pb is typically about 10% too narrow.", "With spin–orbit coupling a gap in r²SCAN+rVV10 is usually too narrow, so it needn't be nearer the real one than the gap without."], "values": {"filled_shells": {"K 3p": {"electrons_per_atom": 6.0, "centre_eV": -13.16, "lower_mark_eV": -13.2, "upper_mark_eV": -13.0}, "Tl 6s": {"electrons_per_atom": 2.0, "centre_eV": -4.04, "lower_mark_eV": -5.0, "upper_mark_eV": -0.5}, "Tl 6p": {"electrons_per_atom": 0.9, "centre_eV": null, "lower_mark_eV": null, "upper_mark_eV": -1.2}, "I 5p": {"electrons_per_atom": 5.4, "centre_eV": -1.51, "lower_mark_eV": -2.9, "upper_mark_eV": -0.6}}, "shares_within_0.3_eV_of_the_valence_band_top_percent": {"I 5p": 69, "Tl 6s": 28, "Tl 6p": 2, "the rest": 2}, "shares_within_0.3_eV_of_the_conduction_band_bottom_percent": {"Tl 6p": 79, "I 5p": 5, "the rest": 16}, "shares_of_the_highest_filled_state_percent": {"I 5p": 69, "Tl 6s": 29, "Tl 6p": 1, "the rest": 1}, "shares_of_the_lowest_empty_state_percent": {"Tl 6p": 82, "I 5p": 3, "the rest": 15}}, "structure": {"cell": {"a": 4.922, "b": 6.966, "c": 14.838}, "sites": [["K", "2a", 0, 0, 0], ["Tl", "4i", 0, 0, 0.3333], ["I", "2d", 0.5, 0, 0.5], ["I", "4j", 0.5, 0, 0.1659]], "relaxed_in": "r²SCAN+rVV10", "starting_structure": "a calculated one from the Alexandria database"}, "ground_state": {"method": "r²SCAN+rVV10", "program": "our DFT code", "energy_above_hull_meV_per_atom": 15, "magnetic_order": "none"}, "notes_on_the_results": {"notes": ["Part of Tl 6p lies far down, among the s bands, which pull its lower mark down to −11.8 eV, and can pull its centre too, which comes out at −3.24 eV, so neither is given as a value.", "The highest energy at which K 3p holds most of the states is −13.11 eV, and the next band begins 1.10 eV above that."]}, "run_times": {"this_property": ["Our DFT code, r²SCAN+rVV10 single point with density of states (6 atoms, 6×6×6 k-mesh, 12×12×12 k-mesh for the density of states): 38 s on 16 vCPUs (Intel Xeon)."]}}